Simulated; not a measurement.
{"formula": "AgHg2AlSe4", "space_group": "I-42m", "property": "core-level shift in X-ray photoemission", "of": {"line": "Hg 4f", "reference": "mercury, in space group 166"}, "method": {"name": "r²SCAN without spin–orbit coupling, with a core electron taken out of one atom in a supercell of 64 atoms, and the valence electrons relaxed (ΔSCF). Our own script subtracts the reference crystal's result", "program": "VASP 6.6.1, with our DFT code and pydefect 0.10.1 for a charged supercell's images", "known_error": "In our tests on 31 lines of mostly covalent crystals with a gap and no oxygen or halogen, it missed the measured shifts by 0.3 eV on average, usually too high, and by about 0.9 in diamond, AlN and ZnS, while in ionic oxides most shifts were about 1 eV too high."}, "notes": ["The hole leaves the supercell charged. The screening part includes a correction of +0.19 eV for its periodic images, with the electrons' permittivity of 8.9 to 9.0 that our DFT code gives in r²SCAN.", "Counted from the valence band's top, as the known error's measurements of such crystals are too, a shift tells as much of that top as of the atom's charge. Counted from the Fermi level, as most spectra are, the line would lie higher by up to that top's real distance from the conduction band. The top is r²SCAN's, whose error differs between kinds of state, so a small shift between two crystals with unlike tops may be the functional's.", "A positive shift is a higher binding energy than the reference's. The initial-state part is from the level's depth in the ground state, and the screening part is positive where the hole is screened less well than in the reference. Satellites, vibrations and surfaces are left out.", "The level's depth is from the crystal's own cell, and the screening part from two runs of the supercell with the same settings, with the hole and without. There the hole's atom is a species of its own, and the others may have softer PAW files.", "The reference was calculated at its measured structure.", "The remaining notes are on the crystal's structure and ground state.", "r²SCAN+rVV10 puts Cu's and Ag's filled d levels too high, so such a compound's gap is typically 0.6 to 1.1 eV too narrow, and can close."], "structure": {"cell": {"a": 6.065, "c": 11.549}, "sites": [["Ag", "2a", 0, 0, 0], ["Hg", "4d", 0, 0.5, 0.25], ["Al", "2b", 0, 0, 0.5], ["Se", "8i", 0.233, 0.233, 0.3857]], "relaxed_in": "r²SCAN+rVV10", "starting_structure": "a calculated one from the Alexandria database"}, "values": {"binding_energy_from_the_valence_band_top_eV": 99.51, "binding_energy_shift_eV": -0.39, "initial_state_part_eV": -0.98, "screening_part_eV": 0.58, "counted_from": "the valence band's top", "reference_counted_from": "the Fermi level"}, "ground_state": {"method": "r²SCAN+rVV10", "program": "our DFT code", "energy_above_hull_meV_per_atom": 17, "magnetic_order": "none"}, "run_times": {"this_property": ["Our DFT code, r²SCAN DFPT permittivity and Born charges with their ground state (8 atoms, 147 k-points, further k-points of its own for the field's response): 24 s on 16 vCPUs (AMD EPYC).", "pydefect, image-charge correction: 1 s on 4 vCPUs (AMD EPYC).", "Its runs, timed or not, include those on its reference."]}}